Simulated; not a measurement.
{"formula": "LaMg5Zn2", "space_group": "Immm", "property": "Bader charges", "method": {"name": "r²SCAN, with Bader's analysis of the density", "program": "our DFT code", "known_error": "In our tests on over 100 crystals, our DFT code's and VASP's mean charges of an element differed by 0.01 e in the median, and by about 0.3 e at most, in perchlorates, where our DFT code's match a calculation with all the electrons."}, "notes": ["Sites are numbered by element in the order of the structure's list, and are given only where an element's atoms differ by 0.05 e or more.", "A Bader charge is not an oxidation state: in a salt it's usually smaller, and in an alloy it also counts how the atoms share the space.", "Our own script averages the atoms' charges, and gives any maximum of the density on a bond between two like atoms of a non-metal or metalloid to those atoms.", "Electrons between the atoms, as in an electride, count as an atom's unless the density has a maximum there."], "structure": {"cell": {"a": 4.146, "b": 8.293, "c": 10.621}, "sites": [["La", "2a", 0, 0, 0], ["Mg", "2d", 0.5, 0, 0.5], ["Mg", "8l", 0, 0.1891, 0.3466], ["Zn", "4j", 0.5, 0, 0.2356]], "relaxed_in": "r²SCAN", "starting_structure": "a calculated one from the Alexandria database"}, "values": {"mean_charges_e": {"La": 1.32, "Mg": 1.01, "Zn": -3.18}, "charges_of_unlike_sites_e": {"Mg1": 0.97, "Mg2": 1.02}, "mean_basin_volumes_Å3": {"La": 27.6, "Mg": 12.5, "Zn": 46.1}}, "ground_state": {"method": "r²SCAN", "program": "our DFT code", "energy_above_hull_meV_per_atom": 7, "magnetic_order": "none"}, "run_times": {"this_property": ["Our DFT code, r²SCAN single point with Bader charges (8 atoms, 540 k-points): 28 s on 4 vCPUs (AMD EPYC)."]}}